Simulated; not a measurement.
{"formula": "AgGaTeSe", "space_group": "Cc", "property": "Seebeck coefficient against doping and temperature", "of": {"carriers": "holes"}, "method": {"name": "Boltzmann equation at a constant relaxation time, on HSE06's bands with spin–orbit coupling, as our own script fitted them to its levels and r²SCAN's", "program": "The DFT code and BoltzTraP2 26.3.1", "known_error": "In our tests on 16 doped crystals with gaps under 1 eV in r²SCAN, it missed 66 measured coefficients by 20 μV/K in the median, and nine in ten by under 70."}, "notes": ["BoltzTraP2 interpolated the bands from 313 k-points that symmetry leaves distinct, and misses further points near the edges by about 1 meV.", "Each mass is that of one parabolic band with as many holes and the same conductivity or Seebeck coefficient.", "The values without an axis are for grains of all orientations side by side. In so low a symmetry the axes are the conductivity's principal ones, which are found anew at each doping and temperature.", "While one sign of carrier conducts, the coefficient depends on how the relaxation time changes with energy, and not on its length. The second set of values has scattering in proportion to the density of states, which in doped crystals missed measurements by more, nearly always falling short, and sometimes had the wrong sign.", "Doping only moves the Fermi level in the static crystal's bands, which is crude at 10²¹ per cm³. Phonon drag and polarons are left out, and whether the crystal can be so doped or so heated isn't calculated.", "The remaining notes are on the crystal's structure and ground state.", "r²SCAN+rVV10 puts Cu's and Ag's filled d levels too high, so such a compound's gap is typically 0.6 to 1.1 eV too narrow, and can close."], "caution": "Some of these results are doubtful; see the notes after them.", "structure": {"cell": {"a": 8.706, "b": 8.704, "c": 7.113, "beta": 126.12}, "sites": [["Ag", "4a", 0, 0.135, 0], ["Ga", "4a", 0.0229, 0.3848, 0.4991], ["Te", "4a", 0.152, 0.1351, 0.7505], ["Se", "4a", 0.1268, 0.3899, 0.2485]], "relaxed_in": "r²SCAN+rVV10", "starting_structure": "a calculated one from the Open Quantum Materials Database"}, "values": {"net_doping_per_cm3": [1e+18, 1e+19, 1e+20, 1e+21], "seebeck_coefficient_microvolt_per_K": {"300 K": [376, 198, 95, 45], "600 K": [526, 334, 180, 82], "900 K": [621, 426, 247, 111]}, "seebeck_coefficient_with_scattering_by_density_of_states_microvolt_per_K": {"300 K": [292, 113, 22, 5], "600 K": [407, 216, 68, 8], "900 K": [481, 294, 121, 20]}, "seebeck_coefficient_by_axis_microvolt_per_K": {"best conducting": {"300 K": [356, 177, 77, 54], "600 K": [495, 304, 156, 97], "900 K": [595, 400, 230, 126]}, "second": {"300 K": [401, 221, 106, 41], "600 K": [548, 355, 190, 75], "900 K": [644, 449, 263, 104]}, "third": {"300 K": [400, 221, 108, 37], "600 K": [555, 362, 202, 70], "900 K": [631, 435, 251, 98]}}, "conductivity_over_relaxation_time_1e18_per_ohm_m_s": {"300 K": [0.069, 0.64, 4.6, 32], "600 K": [0.051, 0.49, 4.2, 30], "900 K": [0.04, 0.4, 3.7, 27]}, "conductivity_over_relaxation_time_by_axis_1e18_per_ohm_m_s": {"best conducting": {"300 K": [0.12, 1.0, 5.8, 37], "600 K": [0.069, 0.66, 4.9, 35], "900 K": [0.048, 0.47, 4.0, 31]}, "second": {"300 K": [0.047, 0.46, 4.2, 31], "600 K": [0.042, 0.42, 3.9, 29], "900 K": [0.037, 0.36, 3.5, 25]}, "third": {"300 K": [0.044, 0.43, 3.9, 29], "600 K": [0.041, 0.4, 3.9, 27], "900 K": [0.036, 0.36, 3.4, 24]}}, "undoped_seebeck_coefficient_microvolt_per_K": {"600 K": -655, "900 K": -459}, "undoped_seebeck_coefficient_with_scattering_by_density_of_states_microvolt_per_K": {"600 K": -995, "900 K": -675}, "undoped_seebeck_coefficient_by_axis_microvolt_per_K": {"best conducting": {"600 K": -566, "900 K": -449}, "second": {"600 K": -705, "900 K": -454}, "third": {"600 K": -710, "900 K": -477}}, "undoped_conductivity_over_relaxation_time_1e18_per_ohm_m_s": {"600 K": 2.2e-05, "900 K": 0.0022}, "undoped_conductivity_over_relaxation_time_by_axis_1e18_per_ohm_m_s": {"best conducting": {"600 K": 2.4e-05, "900 K": 0.0023}, "second": {"600 K": 2.1e-05, "900 K": 0.0021}, "third": {"600 K": 2e-05, "900 K": 0.0021}}, "undoped_carriers_of_each_sign_per_cm3": {"600 K": 81000000000000.0, "900 K": 9100000000000000.0}, "fermi_level_below_the_valence_band_top_eV": {"300 K": [-0.05, 0.02, 0.14, 0.35], "600 K": [-0.17, -0.05, 0.1, 0.33], "900 K": [-0.33, -0.15, 0.04, 0.3]}, "conductivity_mass_in_electron_masses": {"300 K": [0.41, 0.44, 0.61, 0.87], "600 K": [0.56, 0.57, 0.66, 0.93], "900 K": [0.7, 0.71, 0.77, 1.0]}, "seebeck_mass_in_electron_masses": {"300 K": [0.4, 0.44, 0.73, 1.5], "600 K": [0.64, 0.67, 0.87, 1.4], "900 K": [0.9, 0.91, 1.0, 1.4]}, "highest_power_factor_over_relaxation_time_1e10_W_per_m_K2_s": {"300 K": 6.6, "600 K": 21, "900 K": 34}, "doping_at_that_power_factor_per_cm3": {"300 K": 9e+20, "600 K": 7e+20, "900 K": 7e+20}, "seebeck_coefficient_at_that_power_factor_microvolt_per_K": {"300 K": 47, "600 K": 96, "900 K": 134}, "with_a_coefficient_of_at_least_100_microvolt_per_K": {"highest_power_factor_over_relaxation_time_1e10_W_per_m_K2_s": {"300 K": 4.0, "600 K": 21}, "doping_at_that_power_factor_per_cm3": {"300 K": 8e+19, "600 K": 6e+20}, "seebeck_coefficient_at_that_power_factor_microvolt_per_K": {"300 K": 100, "600 K": 102}}, "gap_of_these_bands_eV": 1.2}, "ground_state": {"method": "r²SCAN+rVV10", "program": "dft", "energy_above_hull_meV_per_atom": 12, "magnetic_order": "none"}, "notes_on_the_results": {"notes": ["The bands are r²SCAN's, corrected by a fit to HSE06's own levels at 38 k-points. Near the edges the fit misses a point that is left out of it by about 2 meV, on average.", "The bands have a gap of 1.20 eV, against a gap of 0.72 eV in r²SCAN with spin–orbit coupling.", "Within 0.3 eV of their top, the valence bands have maxima at Γ (one valley) and at Γ (one valley, 0.21 eV lower).", "The undoped values hang on the gap, and the coefficient above all on the assumption that electrons and holes have the same relaxation time. At 600 and 900 K they hold only for a perfect crystal, since a real one's defects can outnumber so few carriers. At 600 K the coefficient can be tens of μV/K off, since the sums count no state over 18 kT from the Fermi level. At 300 K the gap is too wide for the sums to give them.", "The highest power factor is sought among the dopings of 10¹⁷ to 10²¹ per cm³ that give the coefficient the carriers' own sign, and leave the Fermi level within 0.5 eV of the gap. At 300 and 600 K its coefficient is under 100 μV/K in size, so the carriers' own conduction of heat would leave a poor thermoelectric."]}, "run_times": {"this_property": ["r²SCAN single point, 2 runs (8 atoms): 15 s (48 k-points) and 31 s (180 k-points) on 4 vCPUs (AMD EPYC).", "r²SCAN single point with band energies (8 atoms, 5×5×5 k-mesh, bands at 171 k-points): 18 s on 16 vCPUs (AMD EPYC).", "r²SCAN single point with band energies (8 atoms, 5×5×5 k-mesh, bands at 5 k-points): 20 s on 4 vCPUs (AMD EPYC).", "r²SCAN+SOC single point with band energies, 9 runs (8 atoms, 80 k-points): from 21 s (bands at 8 k-points) to 59 s (bands at 62 k-points) on 16 vCPUs, summing to 5.6 min.", "Gaussian-process model of a hybrid's correction to the bands, 3 runs: 2 s each on 4 vCPUs (AMD EPYC), summing to 6 s.", "HSE06+SOC single point with band energies, 2 runs (8 atoms, 16 k-points, light settings): 3.4 min (bands at 12 k-points) and 3.7 min (bands at 18 k-points) on 16 vCPUs (AMD EPYC).", "BoltzTraP2, band interpolation and Boltzmann transport (8 atoms, 10 bands, 313 irreducible k-points): 22 s on 4 vCPUs (AMD EPYC).", "BoltzTraP2, band interpolation and search for valleys (8 atoms, 10 bands, 313 irreducible k-points): 18 s on 4 vCPUs (AMD EPYC).", "Together these used 3.6 vCPU-hours."]}}